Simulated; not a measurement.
{"formula": "Mg2TaN3", "space_group": "C2/m", "property": "point defect", "of": {"defect": "W on Ta's site"}, "method": {"name": "DD-RSH-CAM supercell at one k-point, with the atoms held where r²SCAN left them after a search in PBEsol, and corrected for its size", "program": "VASP 6.6.1, with our DFT code for the band gap and the permittivities, and pydefect 0.10.1 for the correction", "known_error": "Seventeen donors' levels were 0.19 eV from measured ones on average, but the six deeper than 0.1 eV were 0.4 off and the worst 1.7."}, "notes": ["Charges from +1 to −1 were calculated, in a supercell of 96 atoms whose images lie 10.7 Å apart. There, at one mean-value k-point, away from Γ, VASP relaxed eleven defect structures with PBEsol, and then, with r²SCAN, the best at each charge that the defect held. A relaxation stops, often at its first step in the second functional, once it is predicted to gain under 4 meV more in the first or 8 meV in the second, and that gain is counted. One that runs out of steps may have up to 50 meV left. The size correction (after Kumagai and Oba) uses a static permittivity of 22 to 81 by axis.", "Where W has a partly filled d or f shell, its levels are less sure, since its structures and spins come from semilocal functionals, and a hybrid too can misplace such a shell.", "Only the nearest neighbours are listed, so longer bonds may be left out.", "The remaining notes are on the crystal's structure and ground state.", "The gap in r²SCAN is typically 20 to 30% too narrow, by our tests."], "caution": "Some of these results are doubtful; see the notes after them.", "structure": {"cell": {"a": 5.35, "b": 9.251, "c": 5.351, "beta": 109.64}, "sites": [["Mg", "2a", 0, 0, 0], ["Mg", "2d", 0, 0.5, 0.5], ["Mg", "4g", 0, 0.3372, 0], ["Ta", "4h", 0, 0.168, 0.5], ["N", "4i", 0.2308, 0, 0.7377], ["N", "8j", 0.2479, 0.1743, 0.2672]], "relaxed_in": "r²SCAN", "starting_structure": "a guess, made by putting other elements into another crystal's structure, and relaxing or resizing it with learned potentials"}, "values": {"host_band_gap_eV": 2.39, "stable_charges": [1, 0, -1], "further_charges_may_be_stable": true, "transition_levels": [{"charges": "+1/0", "above_valence_band_eV": 1.73, "below_conduction_band_eV": 0.67}, {"charges": "0/-1", "above_valence_band_eV": 2.2, "below_conduction_band_eV": 0.2}]}, "ground_state": {"method": "r²SCAN", "program": "our DFT code", "energy_above_hull_meV_per_atom": 0, "magnetic_order": "none"}, "notes_on_the_results": {"notes": ["VASP then ran DD-RSH-CAM on four of the defect's structures and on the perfect cell, with the atoms held. Those are the states that were stable in r²SCAN or might become so, with any other spin that lay lowest in PBEsol but that neither of the two could hold, and the hybrid hasn't tested any other charge. The valence-band top is the perfect cell's highest level, moved by r²SCAN's step from its k-point to the true top, and the gap of 2.4 eV is DD-RSH-CAM's by our DFT code. These values leave out spin–orbit coupling, which narrows the ground state's gap by 0.03 eV. DD-RSH-CAM's share of exact exchange falls from 100% at short range to 14% at long range, which is the inverse of the crystal's electronic permittivity, and is half way between at 0.3 Å. Where a band edge is made of d levels whose shell isn't full, DD-RSH-CAM's gap can be far too wide: by 1 to 3 eV in the monoxides from MnO to NiO (Liu et al., 2020, J. Phys.: Condens. Matter 32, 015502). In our tests it is 0.7 eV too wide in TiO₂, whose shell is empty, and in LiCoO₂, whose cobalt has no moment, it is 6.5 eV where HSE06 gives 4.2.", "As the Fermi level rises through the gap, the defect's charge goes from +1 to 0, then −1. (+1/0) lies 1.73 eV above the valence-band top and 0.67 eV below the conduction-band bottom. (0/−1) lies 2.20 eV above the valence-band top and 0.20 eV below the conduction-band bottom.", "Counting from the valence-band top, the study from r²SCAN's energies, in HSE06's gap of 2.1 eV, has (+1/0) at 1.80 eV. That puts (+1/0) 0.34 eV below HSE06's conduction-band bottom. That study's energy at a charge of 0 isn't plain r²SCAN's, whose self-interaction tends to spread a carrier. The trapped electron's energy is taken from its orbital, as calculated in the same structure without that carrier.", "At a charge of +1, it has 6 N at 2.01 to 2.11 Å, where Ta had 6 N at 2.09 to 2.12 Å. At a charge of 0, with one unpaired electron and 71% of the atoms' spin on one W, it has 6 N at 1.86 to 2.30 Å, where Ta had 6 N at 2.09 to 2.12 Å. At a charge of −1, it has 6 N at 2.00 to 2.26 Å, where Ta had 6 N at 2.09 to 2.12 Å.", "With self-interaction taken out, the study in r²SCAN traps an electron 0.34 eV from the conduction-band bottom, at a charge of 0. Methods can differ by half an eV or more on such a carrier, even on one structure.", "No starting structure put a second electron into the first one's distortion, so a state with two may lie lower than any here, which would deepen its level or add one."]}, "run_times": {"this_property": ["Our DFT code, r²SCAN DFPT permittivity and Born charges with their ground state (12 atoms, 5×5×5 k-mesh, further k-points of its own for the field's response): 19 s on 16 vCPUs (AMD EPYC).", "Our DFT code, RPA@r²SCAN dielectric matrix at one q-point with its ground state (12 atoms, 5 k-points, 1,119 empty bands, 150 eV screening cutoff): 12 s on 16 vCPUs (AMD EPYC).", "Our DFT code, DD-RSH-CAM single point (12 atoms, 84 k-points): 44 s on 16 vCPUs (AMD EPYC).", "Our DFT code, DD-RSH-CAM's screened stand-in single point with band energies (12 atoms, 84 k-points, bands at 2 k-points): 35 s on 16 vCPUs (AMD EPYC).", "Our DFT code, r²SCAN single point (12 atoms, 84 k-points): 6 s on 4 vCPUs (AMD EPYC).", "Our DFT code, HSE06 single point with band energies (12 atoms, 84 k-points, bands at 2 k-points): 51 s on 16 vCPUs (AMD EPYC).", "Our DFT code, r²SCAN single point with band energies (12 atoms, 180 k-points, bands at 4 k-points): 6 s on 4 vCPUs (AMD EPYC).", "Our DFT code, r²SCAN DFPT Γ-point phonons, permittivity and Born charges with their ground state (12 atoms, 5×5×5 k-mesh, further k-points of its own for the field's response): 26 s on 16 vCPUs (AMD EPYC).", "pydefect, finite-size charge corrections, 18 runs: 2 to 4 s each on 4 vCPUs (AMD EPYC), summing to 53 s.", "Its runs, timed or not, include those on the perfect crystal, and the semilocal search for the defect's structures."]}}